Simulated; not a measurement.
{"fragment": "Si3H8", "formula": "Si3H8", "covered_by": "(Cp)*, 6 in the cell, or 4.0 a nm²", "abbreviations": {"Cp": "cyclopentadienyl, C5H5"}, "face": "CoSi₂(111)", "about": "Part of a network of reactions for the thermal atomic layer deposition of CoSi2 on itself. The slab was cut from the crystal at rev-vdW-DF2's lattice (a = 5.349 Å), and is 10.7 Å thick, with its lowest 50% of atoms held and Si outermost. In rev-vdW-DF2 it had the lowest surface energy of 18 endings of 9 low-index faces that aren't polar, each in its smallest cell, at chemical potentials midway between those of the film's equilibria with its two neighbouring solids. In rev-vdW-DF2's tests of this slab with Cl, CO and an adatom, a finer k-mesh than the energies' moved an energy of adsorption by up to 0.02 eV (1.6%), a wider cell (where the site was the same) by 0.01 eV (1.2%), and more held layers by 0.09 eV (7.5%), where the percentages are of those energies' mean size.", "method": "Plane-wave PAW DFT in our DFT code. rev-vdW-DF2 made the structures and vibrations, from starts that learned potentials proposed, and r²SCAN+rVV10, optB88-vdW and RPBE are single points on those structures. optB88-vdW is close kin to rev-vdW-DF2, so their agreement shows little. RPBE has no dispersion, so it binds large fragments too weakly, to the slab and to each other. A star marks what is adsorbed. Energies are electronic, with no zero-point energy unless they say so. PET-MAD ran with D3 dispersion. The slab is Co48Si96, with its lowest 72 atoms held, in a cell of 1.49 nm² by 32.5 Å, with a dipole correction. Its k-mesh is 2×2 shifted for structures and 3×3 shifted for energies, which are extrapolated from a Gaussian smearing of 0.2 eV. Each energy had a search for lower electronic states. rev-vdW-DF2's also tested for a magnet, and the other methods have spin only where it found one. In a bond or a structure the slab's atoms are marked (s) and the layer's (l), and z is from the slab's highest atom under the layer alone. Atoms count as bonded within 1.22 times the sum of their covalent radii plus 0.1 Å, and hollows of different stacking aren't told apart. Wavenumbers are with the slab held still, so by the reduced mass the stretch of a bond to one of its atoms is too low, by up to about half where that atom is much the lighter. The layer is held still too, so the stretch of a heavy atom's bond to one of its light atoms can be several times too low. The layer's copies are spectators, and whatever the equation names is added to them. Every structure has that same count, which stay whole on the slab but are arranged anew, and its energy is taken against the layer alone, as its own search arranged it, which needn't be the lowest way. What is added can squeeze the spectators into the rest of a small cell, which can cost more than on a wide face at this coverage. Only a metal atom that is added, bare or in a complex, may bond to spectators, and not if one of its ligands is their like. Any other bond to one counts as another species, and so as another step. Whether such a layer would form, or last at a process's temperature, isn't tested here.", "the_layer_alone_in_rev-vdW-DF2": {"copies_by_their_bonds": {"C to 1 Si": 3, "C to 1 Co; C to 1 Si (×2)": 1, "C to 1 Co; C to 1 Co and 1 Si; C to 1 Si": 1, "C to 1 Co and 1 Si (×4); C to 1 Si": 1}}, "known_errors": ["Against 9 binding energies of H, O and small molecules on Ru, Rh and Ir, derived from measurements, the mean absolute error was 0.33 eV (29% of the mean size) in rev-vdW-DF2, 0.49 (43%) in r²SCAN+rVV10, 0.33 (29%) in optB88-vdW and 0.29 (25%) in RPBE. In rev-vdW-DF2, all of them were too strong. RPBE's error is mostly that of NH₃ and two alkanes, which it binds too weakly or not at all. In rev-vdW-DF2, 7 differences between them of over 0.2 eV (0.61 on average) were 25% off, and 100% had the right sign. So rev-vdW-DF2 missed our pass mark (0.2 eV and 25%, with differences under 50% off and 85% right in sign). Trends between faces are barely tested. No measured case had a halogen, a precursor or a large ligand, or was on Mo or a compound.", "That check is of clean faces. Among spectators only two values were checked, water's binding among O on Ru and CO's barrier to burning among O on Rh (with 0.44 of a layer, against the measured 0.5), and the mean absolute error was 0.18 eV (20% of the mean size) in rev-vdW-DF2, 0.33 (37%) in r²SCAN+rVV10, 0.18 (21%) in optB88-vdW and 0.27 (30%) in RPBE. These are too few for a pass.", "A lower arrangement may exist. A fragment that is no step's reactant has seldom had such a start.", "Of 161 random states and tops on covered faces, a search twice as long from another seed found one lower by over 0.1 eV for 29 (18%), by 1.12 eV at most, and only a higher one for 25. It found one for 1 of the 2 that had none.", "In 14 random cases with no spin in the narrower cells, VASP's r²SCAN+rVV10 gave the saddles' heights over their two ends within 0.008 eV of this program's on average (1.0% of their mean size), and 0.04 eV at worst."], "search": "The learned potential PET-MAD relaxed 56 starts, and then 32 changes to the lowest. The starts brought the free molecule down onto the layer or into a hole in it, or took its poses from the clean face, so a lower form may lie behind a barrier. Some were set aside, as a spectator rose out of contact with the slab (1 start). Another learned potential relaxed the lowest again. DFT relaxed 4 of the proposed structures.", "reaction": "Si3H8(g) → Si3H8*", "its_energy_eV": {"covered": {"rev-vdW-DF2": -0.6, "r²SCAN+rVV10": -0.68, "optB88-vdW": -0.74, "RPBE": 0.29, "range": "1.03 eV, 178% of their mean size (0.14 eV without RPBE)", "signs": "differ, but only by RPBE's"}, "clean": {"rev-vdW-DF2": -0.52, "r²SCAN+rVV10": -0.5, "optB88-vdW": -0.63, "RPBE": 0.28}}, "rise_from_the_clean_face_eV": {"rev-vdW-DF2": -0.08, "r²SCAN+rVV10": -0.19, "optB88-vdW": -0.11, "RPBE": 0.01, "range": "0.20 eV, of values near zero (0.11 eV without RPBE)", "signs": "too near zero to tell"}, "in_rev-vdW-DF2": {"bonded": "it lies clear of the slab", "bonded_on_the_clean_face": "no bond to the slab", "bonds_to_the_slab_Å": "none, and the nearest contact is 4.12 Å", "own_bonds_Å": {"Si1–H2": 1.5, "Si1–H3": 1.49, "Si1–H4": 1.49, "Si1–Si5": 2.36, "Si5–H6": 1.5, "Si5–H7": 1.5, "Si5–Si8": 2.35, "Si8–H9": 1.5, "Si8–H10": 1.49, "Si8–H11": 1.49}, "bader_charge_e": 0.01, "bader_charges_e": {"Si1": 1.99, "Si5": 1.27, "Si8": 1.9}, "work_function_eV": {"the_layer_alone": 4.06, "with_it": 4.05}, "wavenumbers_cm-1": "33 39 50 58 73 94 105 119 135 340 369 431 445 457 542 567 681 701 843 855 902 910 915 916 920 2118 2122 2131 2143 2150 2153 2159 2161", "to_the_nearest_spectators_Å": ["H9–H(l) 2.42", "H10–H(l) 2.67", "Si5–H(l) 3.11"], "structure_Å": "Si1 0.00 0.00 5.47; H2 0.51 0.40 6.81; H3 -1.49 -0.04 5.53; H4 0.42 1.03 4.47; Si5 0.86 -2.14 4.96; H6 1.28 -2.25 3.52; H7 2.08 -2.39 5.79; Si8 -0.70 -3.85 5.36; H9 -1.85 -3.71 4.41; H10 -0.09 -5.20 5.16; H11 -1.25 -3.76 6.75; H(l) -2.93 -3.23 2.29; H(l) -0.72 -6.96 3.25; H(l) 3.22 -4.08 4.36"}, "notes": ["Some of the clean face's values are from a cell of another width."], "run_times": ["a search for a fragment's layers with the learned potential PET-MAD (244 atoms): 6,794 s on 16 vCPUs (AMD EPYC).", "anneals by molecular dynamics, and relaxations with a learned potential, and not DFT (204 atoms): 115 s on one shared H100.", "relaxations with a learned potential, and not DFT, 2 runs (204 to 215 atoms): 3 to 4 s each on one shared H100.", "rev-vdW-DF2 relaxation of a slab in our DFT code, 8 runs (204 to 215 atoms): 220 to 964 s each on 16 vCPUs (AMD EPYC).", "rev-vdW-DF2 single point on a slab in our DFT code, with a search for lower electronic states, 3 runs (204 to 215 atoms): 369 to 469 s each on 32 vCPUs (AMD EPYC, Intel Xeon).", "a search for a fragment's poses with the learned potential PET-MAD (155 atoms): 873 s on 16 vCPUs (AMD EPYC).", "a search for a fragment's poses among spectators with the learned potential PET-MAD (215 atoms): 1,101 s on 16 vCPUs (Intel Xeon).", "r²SCAN+rVV10 single point on a slab in our DFT code, with a search for lower electronic states, 2 runs (204 to 215 atoms): 282 to 292 s each on 32 vCPUs (AMD EPYC).", "optB88-vdW single point on a slab in our DFT code, with a search for lower electronic states, 2 runs (204 to 215 atoms): 65 to 84 s each on 32 vCPUs (AMD EPYC).", "RPBE single point on a slab in our DFT code, with a search for lower electronic states, 2 runs (204 to 215 atoms): 75 to 82 s each on 32 vCPUs (AMD EPYC, Intel Xeon).", "rev-vdW-DF2 single point on a slab in our DFT code, with a search for lower electronic states (204 atoms): 80 s on 16 vCPUs (AMD EPYC).", "rev-vdW-DF2 force constants of an adsorbate by finite differences in our DFT code, 2 runs (215 atoms): 1,042 to 1,106 s each on 16 vCPUs (AMD EPYC, Intel Xeon)."]}